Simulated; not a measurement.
{"property": "core-level binding energies and their shifts (XPS)", "surface": "bare Ru(0001)", "species": "ClF3 (chlorine trifluoride), after a reaction on the surface. It is split into Cl (bonded to the surface's Ru) and 3 × F (bonded to the surface's Ru). Within the adsorbate 3 Cl–F bonds opened.", "structure_from": "r²SCAN+rVV10 in our DFT code relaxed it, after a search with a learned potential. That search was for the whole adsorbate and met this product on the way, so other products may lie lower, and the barrier to it wasn't calculated. In that functional it lies at -10.51 eV from the clean slab and the free adsorbate.", "series": ["Core levels of the products of the adsorption of fluorinating gases on bare Ru(0001), changing the gas", "Core levels of the products of the adsorption of the compounds MF3 on bare Ru(0001), changing the central atom M", "Core levels of the products of the adsorption of ClF3 on the close-packed faces of bare metals, changing the metal", "Core levels of the products of the adsorption of ClF3 on the metals, nitrides and oxides that meet in selective deposition, changing the surface", "Core levels of the products of the adsorption of ClF3 on Ru(0001), changing how the surface is ended"], "slab": "The slab was cut from the bulk crystal, with 4 atomic layers. The lowest 2 are held at the bulk's places. Here its cell has 64 Ru, Cl and 3 F in all, on 1.01 nm², which makes 0.99 of the added species per nm².", "definition": "A binding energy is the energy that takes one electron out of that atom's core shell, with the other electrons relaxed and the nuclei held, as in the main line of an X-ray photoelectron spectrum (XPS). It counts from the Fermi level. For a shift from a gas, the clean face's work function is added. A shift is this line less the other, so that a positive one is a higher binding energy. Its initial-state part is the change in the depth of the shell's Kohn–Sham level without a hole, and its final-state part is the rest, which is negative where the hole is better screened. Satellites, multiplets and vibrations are left out.", "method": "Plane-wave PAW DFT in VASP 6.6.1, in r²SCAN, RPBE and PBEsol, all on that one structure, with a cutoff of 450 eV, real-space projectors, Gaussian smearing of 0.15 eV, a shifted 3×3 mesh, and the Coulomb kernel cut off across the vacuum. The PAW files are Ru, Cl_GW and F. Each energy is the difference of two self-consistent total energies, with and without the hole (ΔSCF). The hole is spherical and has no spin, and the rest of the core is frozen. The runs have no spin. The electron goes to the Fermi level. Our own classical correction, for a charge and its mirror image with the calculated dipole, takes out the repulsion of the hole's periodic images. Charges are Bader's, from critic2, and count the hole's own. They're only a rough guide to a shift, since a hole makes its atom's basin swell, and the border between two atoms of one element moves easily. So a species' gain of Bader electrons overstates what the hole draws from the slab, most of all where its atom is bonded to the surface. A bond here is a distance within about 0.4 Å of the sum of two covalent radii.", "scale": "The calculation gives only differences, so each functional is made to match one measured line of each element, which no shift depends on: Cl 2p3/2 at 207.39 eV in HCl gas (as given by Beach, 1985); F 1s at 694.31 eV in HF gas (as given by Beach, 1985); Ru 3d5/2 at 280 eV from the Fermi level in ruthenium (as given by the X-Ray Data Booklet).", "known_errors": "Our lab check was on faces of metals, clean and with atoms or small molecules. r²SCAN missed 19 measured shifts of the substrate's own top atoms by 0.07 eV on average, or 20% of their mean size (RPBE by 0.06 eV and PBEsol by 0.06 eV), and by 0.1 at most, and had the right sign in 15 of the 15 of 0.2 eV or more. It missed 34 binding energies by 0.20 eV on average, or 0.05% (RPBE by 0.26 eV and PBEsol by 0.27 eV), and by 0.7 at most. In a change of those from one species or surface to another it missed by 0.29 eV, or 23% of the changes' mean size. That met our own marks. It had no case like this one, with such a species on this sort of substrate, so these values' errors may be larger. On the molecules by which we chose the PAW files, r²SCAN's shifts differed on average from those of all-electron PySCF, whose whole core relaxes, by 0.09 eV for Cl (3%; 7 molecules; 0.03 eV in the final-state part alone), 0.03 eV for F (3%; 8 molecules; 0.01 eV in the final-state part alone) and 0.34 eV for Ru (5%; 3 molecules; 0.07 eV in the final-state part alone). In tests on Al, Cu or Ru, a line moved by 0.02 eV on average and 0.07 at most with the holes twice as far apart, at the same coverage (6 holes, in PBEsol); by 0.01 eV on average and 0.02 at most with a finer k-mesh (6 holes, in PBEsol); by 0.04 eV on average and 0.14 at most with a cutoff of 600 eV and exact projectors (6 holes, in r²SCAN). At the top of a tall species the holes' distance moved one by 0.11 eV. No thicker slab of a metal was tested. No shift of a surface species from a free molecule was checked against measurements, and such a one also has the error of the face's vacuum level. The lines are for this coverage, and include the field of the species in the other cells. In three PBEsol tests outside metals, a quarter of the coverage moved a line by 0.14 to 0.37 eV, or 14 to 27% of the species' change to the vacuum level. A line also depends on its structure: bonds 0.02 Å shorter moved one molecule's Hf 4f by 0.22 eV.", "substrate": {"about": "Its own lines are of a hole in a supercell of 96 atoms of the bulk crystal, at the slab's calculated lattice. The scales' crystals have lattices of their own, so even a pure metal's line can differ a little from the one that sets its scale.", "binding_energy_eV": {"Ru 3d5/2": {"r²SCAN": 279.99, "RPBE": 280.0, "PBEsol": 279.99}}, "clean_face's_work_function_eV": {"r²SCAN": 5.05, "RPBE": 4.87, "PBEsol": 5.17}, "work_function_with_the_species_in_r²SCAN_eV": 5.39}, "lines": [{"line": "Cl 2p3/2", "atom": "Cl1", "which_is": "Cl, bonded to 3 Ru of the surface", "atoms_like_it_with_itself": 1, "bond_lengths_ang": {"surface Ru": [2.45, 2.48, 2.48]}, "height_over_the_clean_face's_outermost_heavy_atom_ang": 1.9, "binding_energy_eV": {"r²SCAN": 198.86, "RPBE": 198.95, "PBEsol": 199.0}, "shifts": [{"from": "free ClF3's Cl bonded to 3 F", "eV": {"r²SCAN": -8.88, "RPBE": -8.67, "PBEsol": -8.4}, "initial-state_part_in_r²SCAN_eV": -4.83, "final-state_part_in_r²SCAN_eV": -4.05}], "in_r²SCAN": {"bader_charge_without_and_with_the_hole_e": [-0.45, -0.02], "species'_gain_of_bader_electrons_with_the_hole": 0.59, "correction_for_the_hole's_images_already_included_eV": -0.01}}, {"line": "F 1s", "atom": "F2", "which_is": "F, bonded to 3 Ru of the surface", "atoms_like_it_with_itself": 3, "bond_lengths_ang": {"surface Ru": [2.22, 2.23, 2.28]}, "height_over_the_clean_face's_outermost_heavy_atom_ang": 1.6, "binding_energy_eV": {"r²SCAN": 683.18, "RPBE": 683.21, "PBEsol": 683.34}, "shifts": [{"from": "free ClF3's F bonded to Cl (the mean of 3 such atoms, at 693.16 eV in r²SCAN, which lie from 692.35 to 694.77)", "eV": {"r²SCAN": -4.94, "RPBE": -4.91, "PBEsol": -4.66}, "initial-state_part_in_r²SCAN_eV": -1.44, "final-state_part_in_r²SCAN_eV": -3.5}], "in_r²SCAN": {"bader_charge_without_and_with_the_hole_e": [-0.65, -0.05], "species'_gain_of_bader_electrons_with_the_hole": 0.43, "range_of_the_like_atoms'_initial-state_shifts_from_this_one_eV": [0.0, 0.06], "correction_for_the_hole's_images_already_included_eV": -0.01}}, {"line": "Ru 3d5/2", "atom": "Ru3", "which_is": "surface Ru bonded to 9 Ru, and to Cl of the species", "atoms_like_it_with_itself": 3, "bond_lengths_ang": {"Ru": "2.55 to 2.73", "species Cl": [2.48]}, "height_over_the_clean_face's_outermost_heavy_atom_ang": 0.0, "binding_energy_eV": {"r²SCAN": 279.74, "RPBE": 279.75, "PBEsol": 279.78}, "shifts": [{"from": "the substrate's own line", "eV": {"r²SCAN": -0.26, "RPBE": -0.24, "PBEsol": -0.22}, "initial-state_part_in_r²SCAN_eV": -0.21, "final-state_part_in_r²SCAN_eV": -0.05}], "in_r²SCAN": {"bader_charge_without_and_with_the_hole_e": [0.1, -0.19], "correction_for_the_hole's_images_already_included_eV": 0.0}}, {"line": "Ru 3d5/2", "atom": "Ru4", "which_is": "surface Ru bonded to 9 Ru, and to F of the species", "atoms_like_it_with_itself": 9, "bond_lengths_ang": {"Ru": "2.55 to 2.76", "species F": [2.22]}, "height_over_the_clean_face's_outermost_heavy_atom_ang": 0.0, "binding_energy_eV": {"r²SCAN": 279.73, "RPBE": 279.74, "PBEsol": 279.77}, "shifts": [{"from": "the substrate's own line", "eV": {"r²SCAN": -0.27, "RPBE": -0.26, "PBEsol": -0.23}, "initial-state_part_in_r²SCAN_eV": -0.19, "final-state_part_in_r²SCAN_eV": -0.08}], "in_r²SCAN": {"bader_charge_without_and_with_the_hole_e": [0.17, -0.12], "range_of_the_like_atoms'_initial-state_shifts_from_this_one_eV": [-0.04, 0.03], "correction_for_the_hole's_images_already_included_eV": 0.0}}], "agreement_of_the_functionals": {"shifts_whose_sign_they_agree_on": 4, "shifts_whose_sign_they_disagree_on": 0, "their_mean_span": "0.21 eV, or 6% of the shifts' mean size"}, "clean_face's_top_atoms'_binding_energies_in_r²SCAN_eV": ["Ru bonded to 9 Ru, 0.0 Å deep: 279.65", "Ru bonded to 12 Ru, 2.0 Å deep: 280.16"], "structure": {"about": "In Å, with z along the outward normal. The atoms with lines are numbered, and the rest of the species and the slab's nearest atoms follow.", "cell_ang": [[10.788, 0.0, 0.0], [-5.394, 9.343, 0.0], [0.0, 0.0, 19.0]], "atoms": ["Cl1 0.00 0.00 0.00", "F2 6.76 -2.30 -0.29", "Ru3 0.01 -1.55 -1.93", "Ru4 8.08 -1.60 -1.94", "F 2.74 -3.12 -0.28", "F 1.37 -7.03 -0.29", "Ru 1.35 -8.52 -1.94", "Ru 4.03 -3.89 -1.93", "Ru 5.44 -1.56 -1.94", "Ru 2.73 -1.59 -1.93", "Ru 2.70 -6.26 -1.95", "Ru 1.38 -3.87 -1.93", "Ru 0.02 -6.25 -1.93", "Ru 6.77 -3.89 -1.93", "Ru -1.30 0.78 -1.93", "Ru 1.37 0.78 -1.92", "Ru -1.33 -0.79 -3.96", "Ru 8.12 -3.12 -3.99", "Ru 6.77 -0.78 -3.97", "Ru 0.02 -3.13 -3.97", "Ru 1.38 -0.78 -3.98", "Ru 9.46 -3.92 -1.94", "Ru 4.05 0.78 -1.93"]}, "run_times": ["the ground state of a slab in VASP, in PBEsol and then RPBE and then r²SCAN (68 atoms): 1,467 s on 16 vCPUs (AMD EPYC).", "a core hole of a slab in VASP, in PBEsol and then RPBE and then r²SCAN, 4 runs (68 atoms): 1,196 to 1,540 s each on 16 vCPUs (AMD EPYC, Intel Xeon)."]}